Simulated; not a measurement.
{"formula": "Cs2KSmCl6", "space_group": "Fm-3m", "property": "orbital make-up of the electronic states", "method": {"name": "r²SCAN+rVV10, with Löwdin's projections of the states", "program": "our DFT code", "known_error": "In our tests on 61 crystals, our DFT code and VASP agreed within 0.05 eV on a centre and 1 point on a share nine times in ten, but another choice of orbitals often changes a share by 10 to 60% of itself, and typically moves a centre by 0.1 eV, or by 0.3 for an early metal's d and 0.7 for a metal's p."}, "notes": ["Our DFT code projects the states on free atoms' orbitals, made orthogonal by Löwdin's method, and our own script averages over energy, so counts and shares are approximate.", "A shell's centre is the mean energy of the middle 80% of its filled states, over all its element's atoms, and its marks are the means around their 10% and 90% points. Its count includes its share of the bonds, so a formally empty shell has one too.", "Energies are from the valence-band top, and states are counted down to −17 eV. A shell may have gaps between its marks, so its centre is a mean and needn't be a level. Weight in a distant band can pull a mark far out, and the centre too.", "The shares of the highest filled and the lowest empty state are means over any states that are degenerate with them. Those within 0.3 eV can differ, since a flatter band nearby can outweigh that state.", "The rest of the states lies in shells that aren't named, such as most elements' outer s, or in no orbital, as between the atoms. Most metals' empty p shells aren't projected on, so their neighbours' counts and shares take in part of that weight.", "The empty d shell of Cs isn't projected on, so the other atoms' shares take in part of that weight.", "The d shell of Sm is wide enough to take in part of the neighbours' states, so its weight in the filled states can be too high.", "These states are calculated without spin–orbit coupling, which would split Cs 5p.", "The remaining notes are on the crystal's structure and ground state.", "A real form can lie above another if it is made at high pressure or temperature. DFT can also misrank two forms, as r²SCAN puts rutile above anatase, and hcp Co above bcc.", "Sm is calculated as trivalent, with its 4f electrons held in the core, so their moment and levels are left out. Its PAW file is pslibrary's, regenerated with an added f projector that was set by agreement with VASP.", "Sm's empty 4f level may really lie below the conduction band, and narrow the gap.", "The gap in r²SCAN+rVV10 is usually too narrow, unless a real 4f level lies inside it."], "values": {"filled_shells": {"Cs 5p": {"electrons_per_atom": 6.0, "centre_eV": -6.08, "lower_mark_eV": -6.1, "upper_mark_eV": -6.0}, "K 3p": {"electrons_per_atom": 6.0, "centre_eV": -10.51, "lower_mark_eV": -10.7, "upper_mark_eV": -10.5}, "Sm 5d": {"electrons_per_atom": 1.7, "centre_eV": null, "lower_mark_eV": null, "upper_mark_eV": -1.2}, "Cl 3p": {"electrons_per_atom": 5.6, "centre_eV": -0.79, "lower_mark_eV": -1.6, "upper_mark_eV": -0.2}}, "shares_within_0.3_eV_of_the_valence_band_top_percent": {"Cl 3p": 99, "the rest": 1}, "shares_within_0.3_eV_of_the_conduction_band_bottom_percent": {"Sm 5d": 76, "Cl 3p": 9, "the rest": 15}, "shares_of_the_highest_filled_state_percent": {"Cl 3p": 100}, "shares_of_the_lowest_empty_state_percent": {"Sm 5d": 72, "Cl 3p": 9, "the rest": 19}}, "structure": {"cell": {"a": 11.189}, "sites": [["Cs", "8c", 0.25, 0.25, 0.25], ["K", "4a", 0, 0, 0], ["Sm", "4b", 0.5, 0.5, 0.5], ["Cl", "24e", 0.2613, 0, 0]], "relaxed_in": "r²SCAN+rVV10", "starting_structure": "a calculated one from the Materials Project"}, "ground_state": {"method": "r²SCAN+rVV10", "program": "our DFT code", "energy_above_hull_meV_per_atom": 24, "magnetic_order_without_4f_moments": "none"}, "notes_on_the_results": {"notes": ["Part of Sm 5d lies far down, among the s bands, which pull its lower mark down to −13.1 eV, and can pull its centre too, which comes out at −2.91 eV, so neither is given as a value.", "The highest energy at which Cs 5p holds most of the states is −6.04 eV, and the next band begins 3.90 eV above that. The highest energy at which K 3p holds most of the states is −10.49 eV, and the next band begins 4.30 eV above that.", "The remaining notes are on the crystal's structure and ground state.", "Another structure of this formula, one from Alexandria in space group P2_1/c, lies 15 meV per atom below the crystal."]}, "run_times": {"this_property": ["Our DFT code, r²SCAN+rVV10 single point with density of states (10 atoms, 4×4×4 k-mesh, 9×9×9 k-mesh for the density of states): 11 s on 16 vCPUs (AMD EPYC)."]}}